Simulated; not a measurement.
{"property": "how strain changes a point defect's energies", "host": "C54 TiSi2", "formula": "TiSi2", "defect": "Sb on a site of Si", "symbol": "Sb_Si", "method": "Plane-wave PAW DFT, in a supercell of 96 sites with 4×4×4 k-points, Methfessel–Paxton smearing of 0.2 eV and the defect's own symmetry, at 0 K and without vibrations, dispersion or spin–orbit coupling. It started on that site and was rattled and relaxed, and no other site was searched. PBEsol relaxed the atoms to 0.005 eV/Å without strain, and to 0.01 at each strain of the series. r²SCAN and RPBE each moved the atoms again, without strain. Each method has its own lattice and elastic constants, and its cutoff's middle is 390 eV in PBEsol, 450 eV in r²SCAN and 390 eV in RPBE. Each relaxed cell was searched for lower electronic states of that symmetry. A strained one starts from the unstrained structure and magnetic order, so another form may come lower under strain. Dipoles come from the stress less the perfect supercell's, averaged over the defect's own symmetry.", "known_error": "On about 4×4×4 k-points the main method (PBEsol, or RPBE in Fe, Co and Ni) missed 63 measured volumes of solutes and vacancies in elemental metals by just over 25% of their mean size on average, with every clear sign right, which narrowly fails a mark that was set beforehand. It was worst in iron and for both vacancies that were checked, whose contractions came out about twice the measured ones. No compound was checked. The series' departures from straight lines depend on the k-mesh, and are unsure.", "definitions": "Strain and stress are positive in tension. The conventional cell's a lies along x and its b in the plane of x and y, and tensors are listed as xx, yy, zz, yz, xz and xy. The elastic dipole is minus the formation energy's slope in the strain, with the atoms' chemical potentials fixed. The relaxation volume is that energy's slope in the pressure, where 1 Å³ is 6.24 meV/GPa. It's the crystal's change of volume at a fixed number of sites. An atom's listed neighbours are only its nearest, and may leave out bonds that are over about a tenth longer. Under biaxial strain the crystal is a film on the named plane with a free face, and under uniaxial stress a bar along the named direction with free sides, both by linear elasticity.", "notes": ["In this host the slopes under biaxial strain or uniaxial stress may depend on the k-mesh. In three of eight repeats on a finer k-mesh in non-cubic metals, a single defect's slope under biaxial strain or uniaxial stress moved by 12 to 17%, while its volume held."], "host_crystal": {"space_group": "Fddd", "a_b_c_Å": {"PBEsol": [4.761, 8.179, 8.499], "r²SCAN": [4.779, 8.228, 8.52], "RPBE": [4.836, 8.321, 8.611]}, "volume_per_atom_Å3": {"PBEsol": 13.79, "r²SCAN": 13.96, "RPBE": 14.44}, "bulk_modulus_GPa": {"PBEsol": 151, "r²SCAN": 147, "RPBE": 133}, "elastic_constants_in_PBEsol_GPa": {"C11": 336, "C12": 31, "C13": 87, "C22": 338, "C23": 27, "C33": 428, "C44": 76, "C55": 111, "C66": 124}}, "structure_in_PBEsol": {"point_group_within_0.04_Å": "2", "in_words": "One Sb has 5 Ti at 2.61 to 2.80 Å and 5 Si at 2.67 to 2.87 Å, and lies on a site of Si, which in the perfect crystal has 10 neighbours at a mean 2.65 Å.", "nearest_atoms_Å": ["Sb 0.00 0.00 0.00", "Ti -1.23 -0.75 2.18", "Ti 1.23 -0.75 -2.18", "Si -1.30 0.67 -2.23", "Si 1.30 0.67 2.23", "Ti -2.41 1.35 -0.01", "Ti 2.41 1.35 0.01", "Si 0.00 2.78 0.00", "Ti 0.00 -2.80 0.00", "Si -2.46 -1.49 0.02", "Si 2.46 -1.49 -0.02"]}, "Bader_charges_and_volumes_in_PBEsol": "Sb -0.53 e and 19.8 Å³; the perfect host's Si -0.54 e and 15.6 Å³; the perfect host's Ti +1.08 e and 10.2 Å³", "elastic_dipole_eV": {"PBEsol": [9.6, 8.3, 8.9, 0.0, 0.1, 0.0], "r²SCAN": [9.9, 8.6, 9.1, 0.0, 0.2, 0.0], "RPBE": [9.4, 8.2, 8.7, 0.0, 0.2, 0.0]}, "relaxation_volume_Å3": {"PBEsol": 9.4, "r²SCAN": 10.0, "RPBE": 10.5}, "slopes_of_the_formation_energy": {"meV_per_%_of_biaxial_strain": {"(0 0 1)": {"PBEsol": -155, "r²SCAN": -162, "RPBE": -152}}, "meV_per_%_of_strain_under_uniaxial_stress": {"[1 0 0]": {"PBEsol": -72, "r²SCAN": -77, "RPBE": -71}}}, "agreement_of_the_methods": "Each of the defect's volumes and slopes has 3 methods. Of the 3 that aren't close to zero, they agree on every sign, and their range is a median 8% of the largest size.", "series_in_PBEsol": {"hydrostatic_pressure": {"volume_change_%": [-1.5, 0.0, 1.5], "pressure_GPa": [2.35, 0.0, -2.19], "defect": {"change_in_formation_energy_meV": [135, 0, -131], "mean_distance_from_Sb_to_its_5_nearest_Ti_Å": [2.695, 2.709, 2.724]}}, "biaxial_strain_on_(0 0 1)": {"strain_%": [-2.0, -1.0, 0.0, 1.0, 2.0], "stress_GPa": [-7.89, -3.73, 0.0, 3.33, 6.28], "volume_change_per_unit_strain": 1.73, "defect": {"change_in_formation_energy_meV": [320, 157, 0, -152, -297], "mean_distance_from_Sb_to_its_5_nearest_Ti_Å": [2.673, 2.691, 2.709, 2.728, 2.747]}}, "uniaxial_stress_along_[1 0 0]": {"strain_%": [-1.0, 0.0, 1.0], "stress_GPa": [-3.27, 0.0, 3.06], "volume_change_per_unit_strain": 0.73, "defect": {"change_in_formation_energy_meV": [73, 0, -71], "mean_distance_from_Sb_to_its_5_nearest_Ti_Å": [2.7, 2.709, 2.718]}}}, "run_times": ["PBEsol relaxation, in the DFT code (96 atoms): 25 s on 32 vCPUs (AMD EPYC).", "PBEsol relaxation and search for lower states of the perfect supercell, in the DFT code (96 atoms): 91 s on 32 vCPUs (AMD EPYC).", "PBEsol relaxation and search for lower states, in the DFT code (96 atoms): 265 s on 32 vCPUs (AMD EPYC).", "PBEsol relaxations and searches for lower states under strain of the perfect supercell, in the DFT code, 3 runs (96 atoms): 197 to 378 s each on 32 vCPUs (AMD EPYC).", "PBEsol relaxations and searches for lower states under strain, in the DFT code, 3 runs (96 atoms): 558 to 943 s each on 32 vCPUs (AMD EPYC).", "r²SCAN relaxation and search for lower states of the perfect supercell, in the DFT code (96 atoms): 160 s on 32 vCPUs (AMD EPYC).", "r²SCAN relaxation and search for lower states, in the DFT code (96 atoms): 220 s on 32 vCPUs (AMD EPYC).", "RPBE relaxation and search for lower states of the perfect supercell, in the DFT code (96 atoms): 89 s on 32 vCPUs (AMD EPYC).", "RPBE relaxation and search for lower states, in the DFT code (96 atoms): 246 s on 32 vCPUs (Intel Xeon)."]}